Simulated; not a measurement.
{"formula": "Sr2MnAlO5", "space_group": "Ima2", "property": "lattice thermal conductivity", "of": {"temperature_K": 300}, "method": {"name": "the phonons' Boltzmann equation with three-phonon, four-phonon and isotope scattering but none by spins, and wave-like tunnelling between branches, on forces from r²SCAN+U", "program": "The DFT code, phono3py 4.13 and FourPhonon 1.3, with our own scripts for the force constants", "known_error": "In our test of r²SCAN near 300 K on 44 crystals that are bonded in three dimensions, it lay typically 13% above single crystals' measured values and 50% above polycrystals', and one in ten was off by a factor of 2. None of those was a metal or a magnet, or held hydrogen."}, "notes": ["The crystal is taken as perfectly ordered, and any mixing of its elements on one kind of site, as in a solid solution, would usually lower the conductivity, and greatly if their masses differ widely.", "The conductivity is a mean over directions, for the perfect lattice as it is at 0 K, whether or not that survives to this temperature.", "The force constants were fitted to the forces in 78 randomly displaced supercells, with Born charges found by perturbation theory with PBEsol+U, on the crystal as relaxed in that, with a U of 3.9 eV on Mn.", "The forces are those of the antiferromagnetic state that was calculated, at 0 K. Heat that the spins carry is left out, and so is their scattering of phonons. That scattering would lower the lattice's part, above all where the spins are disordered. In our test at 300 K, MnF₂, MnO and MnTe, and NiO and Fe₂O₃ with a U, came out at 0.7 to 1.4 times their measured conductivities, but Cr₂O₃ at 3.4 times.", "The strongest bonds set the cubic forces' share, which says little of a loosely held atom.", "The carriers' medians are weighted by the heat that each mode carries, and that of the free path needn't be the product of the other two. These medians follow whichever modes still carry the heat, so more scattering can raise them.", "The carriers' speed along a direction is only its part that way, and the figures that name no direction are of the mean.", "Branches are counted from the lowest at each wavevector.", "The phonons' mesh has 378 wavevectors, and a listed mode's share of the heat is that of all its equivalent wavevectors together. The modes nearest Γ also stand for the longer waves that the mesh misses, so their shares, and those of the lowest frequencies, depend on the mesh.", "Tunnelling between branches is in the conductivity, and is left out of the shares of the heat and of the medians.", "The heat capacity and the diffusivity too are the vibrations' alone.", "Wavevectors q are in the reciprocal axes of the conventional cell.", "The remaining notes are on the crystal's structure and ground state.", "In our tests on oxides, the gap in r²SCAN with a U missed measured ones by 0.5 eV on average, and was about as often too wide as too narrow.", "r²SCAN+U can choose the wrong magnetic order, or give one to a crystal that really has none."], "caution": "The crystal's structure or ground state is in some doubt; see the notes after the results.", "structure": {"cell": {"a": 15.853, "b": 5.549, "c": 5.356}, "sites": [["Sr", "8c", 0.1144, 0.0157, 0], ["Mn", "4a", 0, 0, 0.4969], ["Al", "4b", 0.25, 0.5732, 0.0316], ["O", "4b", 0.25, 0.657, 0.3524], ["O", "8c", 0.0065, 0.7481, 0.248], ["O", "8c", 0.15, 0.0531, 0.4809]], "relaxed_in": "r²SCAN+U (U = 1.7 eV on Mn)", "starting_structure": "a guess, made by putting other elements into another crystal's structure, and relaxing or resizing it with learned potentials"}, "values": {"conductivity_W_per_m_K": 3.1, "conductivity_by_axis_W_per_m_K": {"a": 2.0, "b": 3.2, "c": 4.1}, "isotopically_pure_conductivity_W_per_m_K": 3.1, "conductivity_in_100_nm_grains_W_per_m_K": 2.5, "conductivity_by_axis_within_one_100_nm_grain_W_per_m_K": {"a": 1.6, "b": 2.5, "c": 3.3}, "frequency_below_which_heat_is_carried_in_100_nm_grains_cm-1": {"50%": 99, "90%": 466}, "percent_of_heat_by_the_lowest_three_branches_in_100_nm_grains": 50, "lattice_thermal_diffusivity_mm2_per_s": 1.3, "isochoric_heat_capacity_MJ_per_m3_K": 2.47, "heat_carriers": {"median_free_path_nm": 18, "median_speed_km_per_s": 3.4, "median_lifetime_ps": 5.2, "percent_of_heat_capacity_that_carries_half_the_heat": 0.56}, "heat_carriers_along_the_best_direction": {"median_speed_km_per_s": 2.5, "median_lifetime_ps": 2.8, "percent_of_heat_capacity_that_carries_half_the_heat": 0.76}, "heat_carriers_along_the_worst_direction": {"median_speed_km_per_s": 2.5, "median_lifetime_ps": 6.8, "percent_of_heat_capacity_that_carries_half_the_heat": 0.14}, "frequency_below_which_heat_is_carried_cm-1": {"50%": 67, "90%": 422}, "percent_of_heat_by_frequency_cm-1": {"0 to 100": 62, "100 to 200": 10, "200 to 300": 9, "300 to 400": 7, "400 to 500": 5, "500 to 600": 3, "over 600": 3}, "percent_of_heat_by_branch": {"1": 14, "2": 29, "3": 19, "4": 2, "5": 1, "6": 1, "7 to 54": 34}, "modes_that_carry_the_most_heat": [{"branch": 2, "at": "q = (0, 0, 1/9)", "equivalent_wavevectors": 2, "frequency_cm-1": 26, "speed_km_per_s": 3.7, "lifetime_ps": 59, "percent_of_heat": 4.8}, {"branch": 1, "at": "q = (0, 1/7, 0)", "equivalent_wavevectors": 2, "frequency_cm-1": 33, "speed_km_per_s": 3.7, "lifetime_ps": 37, "percent_of_heat": 3.9}, {"branch": 3, "at": "q = (0, 0, 1/9)", "equivalent_wavevectors": 2, "frequency_cm-1": 48, "speed_km_per_s": 6.8, "lifetime_ps": 14, "percent_of_heat": 3.8}, {"branch": 2, "at": "q = (1/3, 0, 0)", "equivalent_wavevectors": 2, "frequency_cm-1": 27, "speed_km_per_s": 3.8, "lifetime_ps": 36, "percent_of_heat": 3.2}, {"branch": 3, "at": "q = (0, 1/7, 0)", "equivalent_wavevectors": 2, "frequency_cm-1": 56, "speed_km_per_s": 5.9, "lifetime_ps": 11, "percent_of_heat": 3.1}, {"branch": 2, "at": "q = (1/3, 1/7, 0)", "equivalent_wavevectors": 4, "frequency_cm-1": 42, "speed_km_per_s": 3.6, "lifetime_ps": 18, "percent_of_heat": 2.7}, {"branch": 3, "at": "q = (1/3, 0, 1/9)", "equivalent_wavevectors": 4, "frequency_cm-1": 65, "speed_km_per_s": 6.0, "lifetime_ps": 6.8, "percent_of_heat": 2.7}, {"branch": 1, "at": "q = (0, 0, 1/9)", "equivalent_wavevectors": 2, "frequency_cm-1": 26, "speed_km_per_s": 3.6, "lifetime_ps": 35, "percent_of_heat": 2.6}], "heat_capacity_weighted_anharmonic_linewidth_percent_of_frequency": 3.5, "cubic_forces_at_classical_thermal_displacements_percent_of_harmonic": 15, "four_phonon_percent_of_heat_carrying_phonons_scattering": 14, "tunnelling_percent_of_conductivity": 17}, "ground_state": {"method": "r²SCAN+U", "program": "dft", "energy_above_hull_meV_per_atom": 3, "magnetic_order": "antiferromagnetic"}, "notes_on_the_results": {"notes": ["The conductivity would be 19% higher without four-phonon scattering, and 1% lower in the relaxation-time approximation.", "Our own correction for the longest sound waves, which phono3py's mesh samples poorly, gives 14% of the conductivity.", "The grains' walls are taken to scatter every phonon. The conductivity in grains includes 0.54 W/(m K) of tunnelling, which was calculated again with the walls' scattering added to the modes' widths. The values by axis within one grain include tunnelling.", "Tunnelling isn't calculated again for the mean values without four-phonon scattering and with one isotope of each element, but is held at 0.54 W/(m K).", "By the fitted force constants, the lowest optical mode at Γ is 114 cm⁻¹, moving the atoms mostly along c, with 97% of its kinetic energy on Sr; and the lowest mode of the waves that double the cell, at q = (0, 1/2, 1/2), is 53 cm⁻¹, with 44% of its kinetic energy on Mn, 41% on Sr and 11% on O. A mode can be low because its atoms are heavy, so these shares needn't show which atom is held most loosely.", "A separate calculation of its harmonic spectrum, by frozen waves, found no imaginary mode at its own wavevectors.", "The remaining notes are on the crystal's structure and ground state.", "Against the structure on which the magnetic orders were first compared, the lowest one's relaxation strains the crystal by up to 2.3% and shifts atoms by up to 0.07 Å."]}, "run_times": {"this_property": ["Drawing of randomly displaced supercells: 2 s on 4 vCPUs (AMD EPYC).", "r²SCAN+U single point, 82 runs (spin-polarised): from 16 s (54 atoms, 6 k-points) to 72 s (72 atoms, 2×2×2 k-mesh) on 16 vCPUs, summing to 48 min.", "PBEsol+U single point, 4 runs (18 atoms, spin-polarised): from 11 s (24 k-points, light settings) to 20 s (36 k-points) on 4 vCPUs (AMD EPYC), summing to 60 s.", "PBEsol+U single point (18 atoms, 200 k-points, spin-polarised): 22 s on 16 vCPUs (AMD EPYC).", "PBEsol+U search for the lowest filling of the orbitals, 2 runs (18 atoms, spin-polarised, light settings): 8 s (9 k-points) and 9 s (15 k-points) on 4 vCPUs (AMD EPYC).", "PBEsol+U relaxation (18 atoms, 36 k-points, spin-polarised, 6 steps): 15 s on 16 vCPUs (AMD EPYC).", "PBEsol+U single point with band energies, 2 runs (18 atoms, 200 k-points, spin-polarised): 19 s (bands at 6 k-points) and 35 s (bands at 88 k-points) on 16 vCPUs (AMD EPYC).", "PBEsol+U DFPT permittivity and Born charges with their ground state (18 atoms, 120 k-points, further k-points of its own for the field's response, spin-polarised): 98 s on 16 vCPUs (AMD EPYC).", "phono3py and FourPhonon, phonon Boltzmann transport with three-phonon scattering and randomly sampled four-phonon processes, after a fit of force constants to given forces (18 atoms, 378 three-phonon q-points): 6.6 min on 16 vCPUs (AMD EPYC).", "Together these used 16 vCPU-hours."]}}